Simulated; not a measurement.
{"formula": "SnGe3Te4", "space_group": "Pmn2_1", "property": "surface energy and band edges", "of": {"face": "(1 1 0)", "terminations": ["Te, with Ge at 0.10 Å beneath it as cut", "Te, with Ge at 0.17 Å beneath it as cut"]}, "method": {"name": "r²SCAN+rVV10 on a slab, with HSE06 for the band edges that are marked so", "program": "dft", "known_error": "In our tests on ten faces, ionisation energies were on average 0.4 eV off in HSE06 and 0.8 in r²SCAN, and up to 1.1 and 1.7 too low (MgO), and seven faces' affinities 0.3 and 0.4 eV off on average, and up to 0.9 and 1.2; the surface energy is untested."}, "notes": ["The cut parts a slightly buckled plane of atoms, and a face that ends in the whole plane can have very different values.", "The slab's two sides differ, so its energy and stress are their means, and any pair of numbers is in the order of the terminations.", "The slab is bare and stoichiometric. A learned potential (PET-OMat) chose its cut and starting positions, from which r²SCAN+rVV10 relaxed it, with its middle held. A reconstruction may have been missed.", "The values leave out spin–orbit coupling.", "The remaining notes are on the crystal's structure and ground state.", "Without spin–orbit coupling, a narrow gap in r²SCAN+rVV10 of a compound of Sb, Te, Hg or Tl can be too wide as well as too narrow."], "structure": {"cell": {"a": 12.126, "b": 6.128, "c": 6.145}, "sites": [["Sn", "2a", 0, 0.2387, 0], ["Ge", "2a", 0, 0.7777, 0.4872], ["Ge", "4b", 0.2495, 0.2838, 0.4846], ["Te", "2a", 0, 0.2435, 0.5167], ["Te", "2a", 0, 0.7458, 0.033], ["Te", "4b", 0.2435, 0.7411, 0.5326]], "relaxed_in": "r²SCAN+rVV10", "starting_structure": "a calculated one from the Alexandria database", "slab": {"atoms": 48, "thickness_A": 16.4, "surface_cell": {"a": 6.15, "b": 13.59, "gamma": 90.0}}}, "values": {"mean_surface_energy_J_per_m2": 0.35, "ionisation_energy_eV": [4.5, 4.4], "electron_affinity_eV": [3.94, 3.83], "ionisation_energy_hse06_eV": [4.51, 4.39], "electron_affinity_hse06_eV": [3.77, 3.65], "mean_tensile_surface_stress_averaged_over_directions_N_per_m": 0.0, "outer_atoms_move_out_from_slab_middle_A": [{"Te": -0.05}, {"Te": -0.05}]}, "ground_state": {"method": "r²SCAN+rVV10", "program": "dft", "energy_above_hull_meV_per_atom": 41, "magnetic_order": "none"}, "notes_on_the_results": {"notes": ["The cut breaks 6.0 Ge–Te (2.86 to 3.28 Å) and 3.6 Sn–Te (3.03 to 3.12 Å) bonds per nm², besides 4.8 Ge–Te (3.34 Å) contacts, for the two new faces together.", "Another cut of this face gives 0.36 J/m²."]}, "run_times": {"this_property": ["The learned potential PET-OMat, first guess at the structure, which DFT may not use (16 atoms): 16 s on 4 vCPUs (AMD EPYC).", "The learned potential PET-OMat, screening and relaxations of candidate slabs, 3 runs (at most 128 atoms): from 44 s (1 face) to 7.9 min (12 faces) on 16 vCPUs, summing to 10 min.", "r²SCAN+rVV10 single point, 16 runs: from 16 s (32 atoms, 6 k-points, cell with vacuum) to 92 s (48 atoms, 15 k-points, cell with vacuum) on 16 vCPUs (AMD EPYC), summing to 12 min.", "r²SCAN+rVV10 single point, 4 runs: from 33 s (16 atoms, 9 k-points, cell with vacuum) to 65 s (32 atoms, 6 k-points, cell with vacuum) on 4 vCPUs (AMD EPYC), summing to 3.5 min.", "r²SCAN+rVV10 relaxation in a fixed cell, 10 runs (cell with vacuum): from 27 s (16 atoms, 16 k-points, 5 steps) to 3.1 min (48 atoms, 8 k-points, 6 steps) on 16 vCPUs, summing to 16 min.", "r²SCAN+rVV10 single point with band energies, 5 runs (cell with vacuum): from 75 s (32 atoms, 25 k-points, bands at 20 k-points) to 3.4 min (48 atoms, 15 k-points, bands at 14 k-points) on 16 vCPUs, summing to 11 min.", "r²SCAN+rVV10 single point with band energies, 2 runs (16 atoms, bands at 1 k-point): 39 s (54 k-points) and 51 s (75 k-points) on 4 vCPUs (AMD EPYC).", "HSE06 single point with band energies (16 atoms, 54 k-points, bands at 9 k-points): 85 s on 32 vCPUs (AMD EPYC).", "HSE06 single point, 5 runs (cell with vacuum): from 4.3 min (16 atoms, 9 k-points) to 1.7 h (32 atoms, 6 k-points) on 16 vCPUs (AMD EPYC), summing to 2.9 h.", "Together these used 60 vCPU-hours.", "These runs were for 5 cuts of its faces together."]}}